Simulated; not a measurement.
{"formula": "WGe2", "space_group": "I4/mmm", "property": "lattice thermal conductivity", "of": {"temperature_K": 600}, "method": {"name": "the phonons' Boltzmann equation with three-phonon, four-phonon and isotope scattering but none by electrons, and wave-like tunnelling between branches, on forces from r²SCAN", "program": "The DFT code, phono3py 4.13 and FourPhonon 1.3, with our own scripts for the force constants", "known_error": "In our test on six metals, against the lattice's part in published calculations that have the electrons' scattering, three came within 15% and three were about 2 to 4 times too high, and four carbides and nitrides that we checked for their high values were 4 to 9 times too high."}, "notes": ["The conductivity is a mean over directions, for the perfect lattice as it is at 0 K, whether or not that survives to this temperature.", "The force constants were fitted to the forces in 88 randomly displaced supercells, without the long-range forces of Born charges, which need a gap.", "In r²SCAN the crystal has no gap, or one of under 0.1 eV. Heat that electrons carry, which is most of a good metal's, is left out, and so is their scattering of phonons. In our test, InAs, InSb and black phosphorus, whose calculated gaps are under 0.1 eV, came within 13% of their measured conductivities. Cu, TiC and θ-TaN came within 15% of the lattice's part in published calculations that have that scattering, but W was 4 times as high. Al was about 2 to 3.5 times as high as published even without it. TiN, HfN, TaC and NbC, which were checked for their high values, were 4 to 9 times as high as published lattice parts.", "The strongest bonds set the cubic forces' share, which says little of a loosely held atom.", "The carriers' medians are weighted by the heat that each mode carries, and that of the free path needn't be the product of the other two. These medians follow whichever modes still carry the heat, so more scattering can raise them.", "Branches are counted from the lowest at each wavevector.", "The phonons' mesh has 6,498 wavevectors, and a listed mode's share of the heat is that of all its equivalent wavevectors together. The modes nearest Γ also stand for the longer waves that the mesh misses, so their shares, and those of the lowest frequencies, depend on the mesh. The four-phonon rates are sampled at random, so the lifetime and share of a mode that is scattered mostly that way can be far off.", "Tunnelling between branches is in the conductivity, and is left out of the shares of the heat and of the medians. Tunnelling isn't calculated again for any figure in grains, with one isotope or without four-phonon scattering.", "The grains' walls are taken to scatter every phonon.", "The heat capacity and the diffusivity too are the vibrations' alone.", "The supercells' electrons are smeared by 0.2 eV, which weakens any anomaly that comes from the Fermi surface.", "Wavevectors q are in the reciprocal axes of the conventional cell.", "The values leave out spin–orbit coupling.", "The remaining notes are on the crystal's structure and ground state.", "The measured crystal that matches it was made under high pressure, and may be only metastable at normal pressure.", "A real form can lie above another if it is made at high pressure or temperature. DFT can also misrank two forms, as r²SCAN puts rutile above anatase, and hcp Co above bcc."], "caution": "The crystal's structure or ground state is in some doubt; see the notes after the results.", "structure": {"cell": {"a": 3.323, "c": 8.179}, "sites": [["W", "2a", 0, 0, 0], ["Ge", "4e", 0, 0, 0.3377]], "relaxed_in": "r²SCAN", "starting_structure": "a calculated one from the Materials Project"}, "values": {"conductivity_W_per_m_K": 8.0, "conductivity_by_axis_W_per_m_K": {"a": 7.6, "b": 7.6, "c": 8.9}, "isotopically_pure_conductivity_W_per_m_K": 8.5, "conductivity_in_100_nm_grains_W_per_m_K": 6.5, "lattice_thermal_diffusivity_mm2_per_s": 3.0, "isochoric_heat_capacity_MJ_per_m3_K": 2.71, "heat_carriers": {"median_free_path_nm": 13, "median_speed_km_per_s": 2.3, "median_lifetime_ps": 5.4, "percent_of_heat_capacity_that_carries_half_the_heat": 4.9}, "frequency_below_which_heat_is_carried_cm-1": {"50%": 112, "90%": 196}, "percent_of_heat_by_frequency_cm-1": {"0 to 25": 4, "25 to 50": 11, "50 to 75": 12, "75 to 100": 14, "100 to 125": 19, "125 to 150": 14, "150 to 175": 11, "175 to 200": 6, "200 to 225": 5, "over 225": 4}, "percent_of_heat_by_branch": {"1": 26, "2": 19, "3": 29, "4": 6, "5": 4, "6": 4, "7 to 9": 11}, "modes_that_carry_the_most_heat": [{"branch": 3, "at": "q = (1/19, 0, 0)", "equivalent_wavevectors": 4, "frequency_cm-1": 29, "speed_km_per_s": 5.4, "lifetime_ps": 58, "percent_of_heat": 2.4}, {"branch": 3, "at": "q = (1/19, 0, 1/9)", "equivalent_wavevectors": 8, "frequency_cm-1": 39, "speed_km_per_s": 5.6, "lifetime_ps": 21, "percent_of_heat": 1.5}, {"branch": 1, "at": "q = (1/19, 0, 0)", "equivalent_wavevectors": 4, "frequency_cm-1": 19, "speed_km_per_s": 3.6, "lifetime_ps": 46, "percent_of_heat": 0.9}, {"branch": 1, "at": "q = (1/19, 0, 1/9)", "equivalent_wavevectors": 8, "frequency_cm-1": 24, "speed_km_per_s": 3.4, "lifetime_ps": 28, "percent_of_heat": 0.8}, {"branch": 1, "at": "q = (1/19, 1/19, 0)", "equivalent_wavevectors": 4, "frequency_cm-1": 24, "speed_km_per_s": 3.1, "lifetime_ps": 64, "percent_of_heat": 0.7}, {"branch": 3, "at": "q = (2/19, 1/19, 1/9)", "equivalent_wavevectors": 16, "frequency_cm-1": 70, "speed_km_per_s": 5.1, "lifetime_ps": 7.8, "percent_of_heat": 0.7}, {"branch": 3, "at": "q = (2/19, 0, 1/9)", "equivalent_wavevectors": 8, "frequency_cm-1": 62, "speed_km_per_s": 5.1, "lifetime_ps": 14, "percent_of_heat": 0.7}, {"branch": 3, "at": "q = (1/19, 1/19, 1/9)", "equivalent_wavevectors": 8, "frequency_cm-1": 50, "speed_km_per_s": 5.5, "lifetime_ps": 10, "percent_of_heat": 0.6}], "heat_capacity_weighted_anharmonic_linewidth_percent_of_frequency": 1.0, "cubic_forces_at_classical_thermal_displacements_percent_of_harmonic": 18, "four_phonon_percent_of_heat_carrying_phonons_scattering": 18, "tunnelling_percent_of_conductivity": 2}, "ground_state": {"method": "r²SCAN", "program": "dft", "energy_above_hull_meV_per_atom": 127, "magnetic_order": "none"}, "notes_on_the_results": {"notes": ["The conductivity would be 30% higher without four-phonon scattering, and 3% lower in the relaxation-time approximation.", "Our own correction for the longest sound waves, which phono3py's mesh samples poorly, gives 4% of the conductivity.", "A separate calculation of its harmonic spectrum, by frozen waves, found no imaginary mode at its own wavevectors.", "The remaining notes are on the crystal's structure and ground state.", "Another structure of this formula, one from the Materials Project in space group Pnma, lies 58 meV per atom below the crystal."]}, "run_times": {"this_property": ["Drawing of randomly displaced supercells: 1 s on 4 vCPUs (AMD EPYC).", "r²SCAN single point, 92 runs: from 7 s (18 atoms, 72 k-points) to 60 s (24 atoms, 72 k-points) on 16 vCPUs, summing to 30 min.", "phono3py and FourPhonon, phonon Boltzmann transport with three-phonon scattering and randomly sampled four-phonon processes, after a fit of force constants to given forces (3 atoms, 6,498 three-phonon q-points): 7.4 min on 16 vCPUs (AMD EPYC).", "Together these used 9.9 vCPU-hours."]}}